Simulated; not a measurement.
{"formula": "Mo3Al", "space_group": "Pm-3n", "property": "thermal expansion", "method": {"name": "the quasi-harmonic approximation to first order (Grüneisen's relation), by finite displacements in r²SCAN", "program": "The DFT code for the forces and stresses, with our own scripts for the phonons and their sums", "known_error": "In our test of r²SCAN on 24 metals, mostly elements, the mean coefficient near 300 K was typically 10% from the measured one, and nine in ten were within 27%."}, "notes": ["The phonons are frozen waves at 2 special wavevectors, in supercells of up to 16 atoms, with the crystal pulled and pushed by up to 0.8%.", "The modes and the stiffness are kept as at 0 K, so above 300 K a real crystal's coefficient usually rises further than these do.", "The full quasi-harmonic approximation, which lets the crystal soften as it swells and here, as a simplification, takes each frequency as a straight line in the strain, is no surer than the first order.", "In our test, a finer set of wavevectors typically moved the Grüneisen parameter of a group of modes by under 0.1, but by up to 0.4, and its mean frequency by up to 6%.", "The listed modes are at the volume of 0 K, and their Grüneisen parameters are for pressure from all sides. A single mode's is less sure than a group's, above all at a low frequency.", "Left out are defects, melting and other changes of phase, and any anharmonicity beyond the modes' shift with strain.", "A mean coefficient is over the directions, and at one temperature unless a range is named. The bulk moduli are Reuss's bound. Those at 0 and 300 K are the static lattice's at those temperatures' volumes, so they have only the softening that comes from swelling. The modes are grouped by frequency, and their Grüneisen parameters are weighted by heat capacity. Those, the thermal pressures and any compliances are at the volume of 0 K with zero-point motion, and the mean coefficient is the thermal pressure over three times the modulus there."], "values": {"mean_linear_expansion_at_300_K_1e-6_per_K": 6.0, "mean_linear_expansion_by_temperature_1e-6_per_K": {"100 K": 3.0, "200 K": 5.3, "300 K": 6.0, "400 K": 6.3, "500 K": 6.5, "700 K": 6.7, "1000 K": 6.9, "1300 K": 7.0}, "mean_linear_expansion_from_300_to_1000_K_1e-6_per_K": 6.6, "fully_quasi_harmonic_expansion_at_300_K_1e-6_per_K": 6.2, "electrons_part_of_expansion_1e-6_per_K": 0.1, "mean_gruneisen_parameter_at_300_K": 1.69, "mean_frequency_by_third_of_the_modes_cm-1": {"lowest": 154, "middle": 211, "highest": 327}, "gruneisen_parameter_by_third_of_the_modes": {"lowest": 1.6, "middle": 1.7, "highest": 1.8}, "part_of_mean_expansion_by_third_of_the_modes_1e-6_per_K": {"lowest": 2.0, "middle": 2.0, "highest": 1.9}, "thermal_pressure_at_300_K_MPa_per_K": 4.2, "zero_point_swelling_percent_of_volume": 0.33, "volume_at_300_K_Å3_per_atom": 15.22, "density_at_300_K_g_per_cm3": 8.59, "static_bulk_modulus_GPa": 235, "bulk_modulus_at_0_K_GPa": 232, "bulk_modulus_at_300_K_GPa": 229, "heat_capacity_at_constant_pressure_at_300_K_J_per_K_mol_atoms": 22.9, "specific_heat_at_300_K_J_per_g_K": 0.291, "electrons_part_of_heat_capacity_J_per_K_mol_atoms": 0.3, "calculated_wavevectors": [{"at": "X", "percent_of_zone": 50.0, "modes_as_cm-1_and_gruneisen_parameter": [[109, 1.6], [109, 1.6], [119, 1.4], [119, 1.4], [175, 1.44], [175, 1.44], [180, 1.98], [180, 1.98], [181, 1.93], [181, 1.93], [210, 1.44], [210, 1.44], [211, 1.35], [211, 1.35], [234, 1.69], [234, 1.69], [270, 2.47], [270, 2.47], [348, 1.66], [348, 1.66], [349, 1.61], [349, 1.61], [352, 1.67], [352, 1.67]]}, {"at": "M", "percent_of_zone": 50.0, "modes_as_cm-1_and_gruneisen_parameter": [[145, 1.8], [145, 1.8], [146, 1.3], [158, 1.1], [169, 1.6], [169, 1.6], [184, 1.6], [185, 1.8], [196, 1.44], [196, 1.44], [198, 2.01], [198, 2.01], [211, 2.29], [218, 1.51], [239, 1.67], [242, 1.79], [242, 1.79], [252, 2.7], [346, 1.58], [351, 1.65], [351, 1.65], [352, 1.71], [353, 1.56], [353, 1.56]]}]}, "measured": ["Measured: density 8.2 g/cm³.", "Measured: density 8.619 g/cm³ (X-ray).", "Measured: linear thermal expansion coefficient 7.7 10⁻⁶/K.", "Measured: linear thermal expansion coefficient 8 10⁻⁶/K (approximate)."], "structure": {"cell": {"a": 4.946}, "sites": [["Mo", "6c", 0.25, 0, 0.5], ["Al", "2a", 0, 0, 0]], "relaxed_in": "r²SCAN", "starting_structure": "a calculated one from the Materials Project"}, "ground_state": {"method": "r²SCAN", "program": "dft", "energy_above_hull_meV_per_atom": 0, "magnetic_order": "none"}, "notes_on_the_results": {"notes": ["The wavevectors were chosen by the learned potentials PET-OMAD and PET-MAD, which give 6.2 and 6.6 × 10⁻⁶/K for the mean coefficient, on structures that the potentials relaxed and DFT didn't. In our tests such a set typically missed a denser one's mean coefficient by 1%, and one time in ten by 4%.", "No mode at these wavevectors has a negative Grüneisen parameter.", "In DFT the crystal has no imaginary mode at the wavevectors that were calculated for these numbers, near the volume that zero-point motion gives it. The electrons are smeared by 0.25 eV, which can hide an instability that comes from states near the Fermi level. The crystal is stable throughout the zone in the learned potentials PET-OMAD, PET-MAD and PET-OMat, on structures that the potentials relaxed and DFT didn't.", "A separate calculation of its harmonic spectrum, by frozen waves, found no imaginary mode at its own wavevectors."]}, "run_times": {"this_property": ["The learned potential PET-OMAD, relaxation, and quasi-harmonic phonons in supercells (8-atom unit cell): 56 s on 4 vCPUs (Intel Xeon).", "The learned potential PET-MAD, relaxation, and quasi-harmonic phonons in supercells (8-atom unit cell): 96 s on 4 vCPUs (Intel Xeon).", "The learned potential PET-OMat, relaxation, and quasi-harmonic phonons in supercells (8-atom unit cell): 58 s on 4 vCPUs (Intel Xeon).", "r²SCAN single point, 6 runs (8 atoms, 686 k-points): 9 to 13 s each on 4 vCPUs (AMD EPYC), summing to 66 s.", "r²SCAN single point, 10 runs (16 atoms): from 16 s (120 k-points) to 42 s (128 k-points) on 16 vCPUs, summing to 3.7 min.", "Together these used 77 vCPU-minutes."]}}